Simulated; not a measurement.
{"formula": "FeBrCl", "space_group": "Cmc2_1", "property": "band gap", "method": {"name": "HSE06, without phonons or spin–orbit coupling", "program": "dft", "known_error": "In our tests on 44 magnetic insulators of 3d metals, HSE06 missed the measured gap, mostly an edge of absorption, by 0.7 eV on average, and was usually too wide."}, "notes": ["HSE06's band edges were sought on its k-mesh, at points where the ground state's bands lie at or near their edges, and where its own levels pointed to a narrower gap. So a place that symmetry doesn't fix is usually taken from those bands, and is only rough.", "Excitations within a partly filled d shell can absorb light far below this gap.", "Coordinates of k are in the reciprocal axes of the conventional cell.", "The remaining notes are on the crystal's structure and ground state.", "r²SCAN+U+rVV10 can choose the wrong magnetic order, or give one to a crystal that really has none.", "With a U, an order of the d orbitals can distort a crystal far more than it really does."], "values": {"band_gap_eV": 3.04, "gap_type": "indirect", "valence_top_at": "near k = (0.43, 0, 0.07)", "conduction_bottom_at": "zone-boundary point k = (0, 1, 0)", "least_direct_gap_eV": 3.08, "least_direct_gap_at": "zone-boundary point k = (0, 1, 0)", "sizes_of_the_largest_moments_within_atomic_spheres_μB": {"Fe": 3.62, "Br": 0.1}}, "structure": {"cell": {"a": 3.64, "b": 6.449, "c": 12.042}, "sites": [["Fe", "4a", 0, 0.1639, 0], ["Br", "4a", 0, 0.1695, 0.3726], ["Cl", "4a", 0, 0.4993, 0.111]], "relaxed_in": "r²SCAN+U+rVV10 (U = 2.5 eV on Fe)", "starting_structure": "a calculated one, made by putting other elements into a structure from the Materials Project or the Crystallography Open Database and relaxing it with the learned potential PET-OMat"}, "ground_state": {"method": "r²SCAN+U+rVV10", "program": "dft", "energy_above_hull_meV_per_atom": 10, "band_gap_eV": 2.6, "magnetic_order": "antiferromagnetic"}, "notes_on_the_results": {"notes": ["The remaining notes are on the crystal's structure and ground state.", "The crystal's relaxation began in space group P6_3mc with 6 atoms in the primitive cell, and didn't keep that symmetry."]}, "run_times": {"this_property": ["HSE06 single point with band energies, 2 runs (6 atoms, 60 k-points, bands at 5 k-points, spin-polarised): 22 to 38 s each on 16 vCPUs.", "PBEsol+U single point, 2 runs (6 atoms, 16 k-points, spin-polarised): 8 to 9 s each on 4 vCPUs (Intel Xeon).", "PBEsol+U search for the lowest filling of the orbitals (6 atoms, 16 k-points, spin-polarised, light settings): 16 s on 4 vCPUs (Intel Xeon).", "Together these used 18 vCPU-minutes."]}}